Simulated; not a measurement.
{"formula": "BaZn2Si2O7", "space_group": "Cmcm", "property": "surface energy and band edges", "of": {"face": "(0 0 1)", "termination": "half a plane of Zn, with 2 O at 0.29 Å beneath it as cut"}, "method": {"name": "r²SCAN on a slab, with HSE06 for the band edges that are marked so", "program": "dft", "known_error": "In our tests on ten faces, ionisation energies were on average 0.4 eV off in HSE06 and 0.8 in r²SCAN, and up to 1.1 and 1.7 too low (MgO), and seven faces' affinities 0.3 and 0.4 eV off on average, and up to 0.9 and 1.2; the surface energy is untested."}, "notes": ["The band edges are the crystal's own, and leave out the face's states in the gap.", "The cut leaves half of one plane on each side, and a face that ends in a whole plane can have very different values.", "The slab is bare and stoichiometric. A learned potential (PET-OMat) chose its cut and starting positions, from which r²SCAN relaxed it, with its middle held. A reconstruction may have been missed.", "The remaining notes are on the crystal's structure and ground state.", "The gap in r²SCAN is typically 20 to 30% too narrow, by our tests."], "caution": "Some of these results are doubtful; see the notes after them.", "values": {"surface_energy_J_per_m2": 0.99, "ionisation_energy_eV": 6.39, "electron_affinity_eV": 2.37, "ionisation_energy_hse06_eV": 7.24, "electron_affinity_hse06_eV": 1.97, "gap_at_face_eV": 3.91, "empty_surface_states_below_conduction_bottom_eV": 0.12, "tensile_surface_stress_averaged_over_directions_N_per_m": 0.8, "outer_atoms_move_out_from_slab_middle_A": {"Zn": -0.35}}, "structure": {"cell": {"a": 12.962, "b": 7.843, "c": 6.621}, "sites": [["Ba", "4c", 0, 0.2331, 0.25], ["Zn", "8e", 0.2747, 0, 0], ["Si", "8g", 0.1188, 0.796, 0.25], ["O", "4c", 0, 0.8807, 0.25], ["O", "8g", 0.1928, 0.9662, 0.25], ["O", "16h", 0.1318, 0.3104, 0.5444]], "relaxed_in": "r²SCAN", "starting_structure": "a calculated one from the Materials Project", "slab": {"atoms": 144, "thickness_A": 19.9, "surface_cell": {"a": 7.84, "b": 12.96, "gamma": 90.0}}}, "ground_state": {"method": "r²SCAN", "program": "dft", "energy_above_hull_meV_per_atom": 0, "magnetic_order": "none"}, "notes_on_the_results": {"notes": ["Relaxing moves O atoms by up to 1.2 Å, so the values are of a face that has rearranged, and may no longer end as it was cut.", "The surface stress isn't converged with thickness: a thinner slab gives 1.2 N/m.", "The cut breaks 7.9 Ba–O (2.66 Å) and 7.9 Zn–O (1.94 to 1.98 Å) bonds per nm², for the two new faces together."]}, "run_times": {"this_property": ["The learned potential PET-OMat, first guess at the structure, which DFT may not use (24 atoms): 14 s on 4 vCPUs (AMD EPYC).", "The learned potential PET-OMat, screening and relaxations of candidate slabs, 3 runs (at most 128 atoms): from 2.4 min (1 face) to 14 min (13 faces) on 16 vCPUs, summing to 21 min.", "r²SCAN relaxation in a fixed cell, 6 runs (cell with vacuum): from 31 s (48 atoms, 9 k-points, 6 steps) to 2.6 min (144 atoms, 6 k-points, 7 steps) on 16 vCPUs (Intel Xeon), summing to 8.3 min.", "r²SCAN single point, 9 runs: from 15 s (96 atoms, 2 k-points, cell with vacuum) to 88 s (144 atoms, 6 k-points, cell with vacuum) on 16 vCPUs (Intel Xeon), summing to 6.5 min.", "r²SCAN single point, 3 runs: from 30 s (24 atoms, 36 k-points) to 49 s (48 atoms, 4 k-points, cell with vacuum) on 4 vCPUs (Intel Xeon), summing to 1.8 min.", "r²SCAN single point with band energies, 3 runs (cell with vacuum): from 77 s (120 atoms, 6 k-points, bands at 17 k-points) to 4.6 min (144 atoms, 6 k-points, bands at 14 k-points) on 16 vCPUs, summing to 8.0 min.", "r²SCAN single point with band energies, 2 runs (24 atoms, bands at 1 k-point): 15 s (3×3×3 k-mesh) and 16 s (36 k-points) on 4 vCPUs (Intel Xeon).", "HSE06 single point with band energies (24 atoms, 3×3×3 k-mesh, bands at 1 k-point): 19 s on 16 vCPUs (Intel Xeon).", "HSE06 single point, 3 runs (cell with vacuum): from 59 s (48 atoms, 4 k-points) to 2.3 min (72 atoms, 4 k-points) on 16 vCPUs (Intel Xeon), summing to 5.1 min.", "Together these used 13 vCPU-hours.", "These runs were for 3 cuts of its faces together."]}}